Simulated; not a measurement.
{"formula": "Ag2HgGeTe2S2", "space_group": "Fmm2", "property": "Seebeck coefficient against doping and temperature", "of": {"carriers": "electrons"}, "method": {"name": "Boltzmann equation at a constant relaxation time, on r²SCAN's bands with spin–orbit coupling and without rVV10", "program": "The DFT code and BoltzTraP2 26.3.1", "known_error": "In our tests on six undoped semimetals at 300 K, it had the wrong sign in four, and missed the measured coefficients by 9 to 177 μV/K. In later tests with the DFT code on ScAs and WSi₂, whose bands overlap by over 1 eV, it had the right signs, and missed their small coefficients by up to 7 μV/K. In our tests on 18 doped crystals with gaps under 1 eV in r²SCAN, it missed 76 measured coefficients by 24 μV/K in the median, and nine in ten by under 100."}, "notes": ["BoltzTraP2 interpolated the bands from 347 k-points that symmetry leaves distinct, and misses further points near the edges by about 2 meV.", "Each mass is that of one parabolic band with as many electrons and the same conductivity or Seebeck coefficient. Those are of the electrons alone, and count the undoped crystal's own among them.", "The values without an axis are for grains of all orientations side by side.", "While one sign of carrier conducts, the coefficient depends on how the relaxation time changes with energy, and not on its length. The second set of values has scattering in proportion to the density of states, which in doped crystals missed measurements by more, nearly always falling short, and sometimes had the wrong sign. Among undoped semimetals it had the measured sign in CoSi, NbP, NbAs, TaAs and ScAs, but on r²SCAN's bands not in Fe₂VAl.", "Doping only moves the Fermi level in the static crystal's bands, which is crude at 10²¹ per cm³. Phonon drag and polarons are left out, and whether the crystal can be so doped or so heated isn't calculated.", "The remaining notes are on the crystal's structure and ground state.", "r²SCAN+rVV10 puts Cu's and Ag's filled d levels too high, so such a compound's gap is typically 0.6 to 1.1 eV too narrow, and can close."], "caution": "Some of these results are doubtful; see the notes after them.", "values": {"net_doping_per_cm3": [1e+18, 1e+19, 1e+20, 1e+21], "seebeck_coefficient_microvolt_per_K": {"300 K": [-48, -78, -49, null], "600 K": [-46, -88, -97, null], "900 K": [-50, -69, -126, null]}, "seebeck_coefficient_with_scattering_by_density_of_states_microvolt_per_K": {"300 K": [-47, -5, -11, null], "600 K": [-34, -21, -9, null], "900 K": [-33, -29, -13, null]}, "seebeck_coefficient_by_axis_microvolt_per_K": {"a": {"300 K": [32, -72, -55, null], "600 K": [75, -6, -103, null], "900 K": [74, 43, -114, null]}, "b": {"300 K": [-89, -82, -47, null], "600 K": [-132, -136, -97, null], "900 K": [-158, -160, -140, null]}, "c": {"300 K": [-110, -80, -45, null], "600 K": [-139, -136, -88, null], "900 K": [-151, -150, -122, null]}}, "conductivity_over_relaxation_time_1e18_per_ohm_m_s": {"300 K": [0.8, 1.8, 10, null], "600 K": [2.3, 2.6, 10, null], "900 K": [4.8, 5.1, 10, null]}, "conductivity_over_relaxation_time_by_axis_1e18_per_ohm_m_s": {"a": {"300 K": [0.91, 1.7, 11, null], "600 K": [2.9, 3.0, 10, null], "900 K": [6.7, 6.7, 11, null]}, "b": {"300 K": [0.91, 2.2, 13, null], "600 K": [2.4, 3.1, 12, null], "900 K": [4.9, 5.4, 12, null]}, "c": {"300 K": [0.57, 1.5, 7.7, null], "600 K": [1.5, 1.9, 7.4, null], "900 K": [2.9, 3.2, 7.0, null]}}, "undoped_seebeck_coefficient_microvolt_per_K": {"300 K": -31, "600 K": -40, "900 K": -48}, "undoped_seebeck_coefficient_with_scattering_by_density_of_states_microvolt_per_K": {"300 K": -53, "600 K": -36, "900 K": -33}, "undoped_seebeck_coefficient_by_axis_microvolt_per_K": {"a": {"300 K": 64, "600 K": 85, "900 K": 77}, "b": {"300 K": -85, "600 K": -131, "900 K": -158}, "c": {"300 K": -112, "600 K": -139, "900 K": -151}}, "undoped_conductivity_over_relaxation_time_1e18_per_ohm_m_s": {"300 K": 0.75, "600 K": 2.2, "900 K": 4.8}, "undoped_conductivity_over_relaxation_time_by_axis_1e18_per_ohm_m_s": {"a": {"300 K": 0.91, "600 K": 2.9, "900 K": 6.7}, "b": {"300 K": 0.84, "600 K": 2.4, "900 K": 4.9}, "c": {"300 K": 0.51, "600 K": 1.5, "900 K": 2.9}}, "undoped_carriers_of_each_sign_per_cm3": {"300 K": 2.7e+18, "600 K": 1.2e+19, "900 K": 3.3e+19}, "fermi_level_above_the_conduction_band_bottom_eV": {"300 K": [0.08, 0.16, 0.35, null], "600 K": [0.13, 0.16, 0.33, null], "900 K": [0.17, 0.18, 0.31, null]}, "conductivity_mass_in_electron_masses": {"300 K": [0.12, 0.16, 0.27, null], "600 K": [0.19, 0.2, 0.28, null], "900 K": [0.25, 0.26, 0.3, null]}, "seebeck_mass_in_electron_masses": {"300 K": [0.09, 0.13, 0.36, null], "600 K": [0.18, 0.21, 0.38, null], "900 K": [0.31, 0.31, 0.41, null]}, "highest_power_factor_over_relaxation_time_1e10_W_per_m_K2_s": {"300 K": 3.4, "600 K": 12, "900 K": 24}, "doping_at_that_power_factor_per_cm3": {"300 K": 3e+20, "600 K": 4e+20, "900 K": 4e+20}, "seebeck_coefficient_at_that_power_factor_microvolt_per_K": {"300 K": -36, "600 K": -67, "900 K": -91}, "with_a_coefficient_of_at_least_100_microvolt_per_K": {"highest_power_factor_over_relaxation_time_1e10_W_per_m_K2_s": {"600 K": 9.1, "900 K": 23}, "doping_at_that_power_factor_per_cm3": {"600 K": 9e+19, "900 K": 3e+20}, "seebeck_coefficient_at_that_power_factor_microvolt_per_K": {"600 K": -100, "900 K": -100}}, "overlap_of_these_bands_eV": 0.02}, "structure": {"cell": {"a": 8.329, "b": 8.748, "c": 11.895}, "sites": [["Ag", "8b", 0.25, 0.25, 0], ["Hg", "4a", 0, 0, 0.2274], ["Ge", "4a", 0, 0, 0.7073], ["Te", "8c", 0, 0.2281, 0.8454], ["S", "8d", 0.2225, 0, 0.6]], "relaxed_in": "r²SCAN+rVV10", "starting_structure": "a calculated one from the Open Quantum Materials Database"}, "ground_state": {"method": "r²SCAN+rVV10", "program": "dft", "energy_above_hull_meV_per_atom": 71, "magnetic_order": "none"}, "notes_on_the_results": {"notes": ["The undoped crystal's own electrons and holes change the coefficient by 10 μV/K or more up to 10¹⁸ per cm³ at 300 K, up to 10¹⁹ at 600 K and up to 10²⁰ at 900 K, and the second set's often at heavier doping and lower temperature too. Those values hang on the overlap, and on giving electrons and holes the same relaxation time. r²SCAN can close a real gap. HSE06 gives these bands a gap of 0.43 eV.", "The bands have an overlap of 0.02 eV, against an overlap of 0.05 eV without spin–orbit coupling. A narrow gap or an overlap can change much with the method, and these results with it.", "Within 0.3 eV of their bottom, the conduction bands have minima at a point near k = (0.03, 0, 0) (2 valleys, in one spin–orbit branch) and at the zone-boundary point k = (1, 0, 0) (one valley, 0.20 eV higher). Here k is in the reciprocal axes of the conventional cell. Valleys with a barrier of under 15 meV between them count as one. Where the coupling parts the spins, a valley that is named for a point may lie beside it.", "If the real crystal has a gap, even HSE06 may leave it too narrow or closed, since the structure was relaxed without one, which can move the bonds that set it.", "The undoped values hang on the overlap, and the coefficient above all on the assumption that electrons and holes have the same relaxation time.", "A null Seebeck coefficient at one doping is where the Fermi level would lie over 0.5 eV beyond the overlap, which wasn't calculated.", "The highest power factor is sought among the dopings of 10¹⁷ to 10²¹ per cm³ that give the coefficient the carriers' own sign, and leave the Fermi level within 0.5 eV of the overlap. At 300, 600 and 900 K it is still rising at one of those limits. At 300, 600 and 900 K its coefficient is under 100 μV/K in size, so the carriers' own conduction of heat would leave a poor thermoelectric."]}, "run_times": {"this_property": ["r²SCAN single point, 2 runs (8 atoms): 8 s (45 k-points) and 30 s (432 k-points) on 4 vCPUs (AMD EPYC).", "r²SCAN single point with band energies, 2 runs (8 atoms, 200 k-points): 21 s (bands at 193 k-points) and 31 s (bands at 601 k-points) on 16 vCPUs (AMD EPYC).", "r²SCAN single point with band energies (8 atoms, 200 k-points, bands at 8 k-points): 18 s on 4 vCPUs (AMD EPYC).", "r²SCAN+SOC single point with band energies, 4 runs (8 atoms, 245 k-points): from 25 s (bands at 31 k-points) to 58 s (bands at 192 k-points) on 16 vCPUs (AMD EPYC), summing to 2.9 min.", "BoltzTraP2, band interpolation and Boltzmann transport (8 atoms, 10 bands, 347 irreducible k-points): 18 s on 4 vCPUs (AMD EPYC).", "BoltzTraP2, band interpolation and search for valleys (8 atoms, 10 bands, 347 irreducible k-points): 12 s on 4 vCPUs (AMD EPYC).", "Together these used 66 vCPU-minutes."]}}